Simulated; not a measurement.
{"formula": "AgGaGeS4", "space_group": "I-4", "property": "point defect", "of": {"defect": "S vacancy"}, "method": {"name": "HSE06 supercell at one k-point, with the atoms held where r²SCAN left them after a search in PBEsol, and corrected for its size", "program": "VASP 6.6.1, with our DFT code for the band gap and the permittivities, and pydefect 0.10.1 for the correction", "known_error": "Seven anion vacancies' levels were 0.5 eV from measured ones on average."}, "notes": ["Charges from +2 to −2 were calculated, in a supercell of 56 atoms whose images lie 11.5 Å apart. There, at one mean-value k-point, away from Γ, VASP relaxed 13 defect structures with PBEsol, and then, with r²SCAN, the best at each charge that the defect held. A relaxation stops, often at its first step in the second functional, once it is predicted to gain under 4 meV more in the first or 8 meV in the second, and that gain is counted. One that runs out of steps may have up to 50 meV left. The size correction (after Kumagai and Oba) uses a static permittivity of 8.4 to 8.8 by axis.", "Only the nearest neighbours are listed, so longer bonds may be left out.", "The remaining notes are on the crystal's structure and ground state.", "r²SCAN puts Cu's and Ag's filled d levels too high, so such a compound's gap is typically 0.6 to 1.1 eV too narrow, and can close."], "caution": "Some of these results are doubtful; see the notes after them.", "structure": {"cell": {"a": 5.737, "c": 9.675}, "sites": [["Ag", "2a", 0, 0, 0], ["Ga", "2b", 0, 0, 0.5], ["Ge", "2c", 0, 0.5, 0.25], ["S", "8g", 0.2187, 0.2435, 0.3646]], "relaxed_in": "r²SCAN", "starting_structure": "a calculated one from the Alexandria database"}, "values": {"host_band_gap_eV": 3.07, "stable_charges": [2, 0, -1, -2], "transition_levels": [{"charges": "+2/0", "above_valence_band_eV": 0.81, "below_conduction_band_eV": 2.26}, {"charges": "0/-1", "above_valence_band_eV": 2.06, "below_conduction_band_eV": 1.01}, {"charges": "-1/-2", "above_valence_band_eV": 2.54, "below_conduction_band_eV": 0.53}]}, "ground_state": {"method": "r²SCAN", "program": "our DFT code", "energy_above_hull_meV_per_atom": 0, "magnetic_order": "none"}, "notes_on_the_results": {"notes": ["VASP then ran HSE06 on five of the defect's structures and on the perfect cell, with the atoms held. Those are the states that were stable in r²SCAN or might become so, and the hybrid hasn't tested any other charge. The valence-band top is the perfect cell's highest level, moved by r²SCAN's step from its k-point to the true top, and the gap of 3.1 eV is HSE06's by our DFT code.", "As the Fermi level rises through the gap, the defect's charge goes from +2 to 0, then −1, then −2. (+2/0) lies 0.81 eV above the valence-band top and 2.26 eV below the conduction-band bottom. It takes more than one electron at once (negative U), and there the charge +1 lies 0.46 eV higher. (0/−1) lies 2.06 eV above the valence-band top and 1.01 eV below the conduction-band bottom. (−1/−2) lies 2.54 eV above the valence-band top and 0.53 eV below the conduction-band bottom.", "Counting from the valence-band top, the study from r²SCAN's energies, in the same gap, has (+2/0) at 0.79 eV; (0/−1) at 1.88 eV; (−1/−2) at 2.52 eV.", "At a charge of +2, one Ge atom nearby moves 1.0 Å away from the site, and then has 3 S at 2.18 Å. At a charge of 0, its nearest Ge (at first 2.23 Å away) moves about 0.4 Å inwards, its nearest Ga (at first 2.29 Å away) moves about 0.3 Å inwards, and its nearest Ag (at first 2.55 Å away) moves about 0.55 Å outwards. At a charge of −1, with one unpaired electron and 56% of the atoms' spin on one Ga, one Ag and one Ge, one Ag atom nearby moves 1.3 Å towards the site, and then has 1 Ge at 2.60 Å, 1 Ga at 2.61 Å and 2 S at 2.67 to 2.81 Å. At a charge of −2, one Ag atom nearby moves 1.3 Å towards the site, and then has 1 Ga at 2.53 Å, 1 Ge at 2.68 Å and 2 S at 2.70 Å.", "HSE06 often makes so wide a gap too narrow, by a few tenths of an eV or, in the widest, by over 2 eV, so levels may lie further from one edge or both than is given, and one just inside the true gap may be missed.", "The remaining notes are on the crystal's structure and ground state.", "Learned potentials relaxed some other structures of this formula and put them higher, and DFT didn't calculate them, so one may still be lower."]}, "run_times": {"this_property": ["Our DFT code, r²SCAN single point (7 atoms, 4×4×4 k-mesh): 5 s on 4 vCPUs (AMD EPYC).", "Our DFT code, HSE06 single point with band energies (7 atoms, 4×4×4 k-mesh, bands at 3 k-points): 47 s on 16 vCPUs (AMD EPYC).", "Our DFT code, r²SCAN single point with band energies (7 atoms, 5×5×5 k-mesh, bands at 4 k-points): 8 s on 4 vCPUs (AMD EPYC).", "Our DFT code, r²SCAN DFPT Γ-point phonons, permittivity and Born charges with their ground state (7 atoms, 5×5×5 k-mesh, further k-points of its own for the field's response): 24 s on 16 vCPUs (AMD EPYC).", "pydefect, finite-size charge corrections, 18 runs: 2 to 4 s each on 4 vCPUs, summing to 41 s.", "Its runs, timed or not, include those on the perfect crystal, and the semilocal search for the defect's structures."]}}